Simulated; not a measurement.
{"formula": "NdOCl", "space_group": "P4/nmm", "property": "point defect", "of": {"defect": "Fe on Nd's site"}, "method": {"name": "HSE06 supercell at one k-point, with the atoms held where r²SCAN left them after a search in PBEsol, and corrected for its size", "program": "VASP 6.6.1, with our DFT code for the band gap and the permittivities, and pydefect 0.10.1 for the correction", "known_error": "Twelve levels of V to Ni in five semiconductors, none an oxide or halide, lay 0.2 eV too near the valence band on average and up to 0.75."}, "notes": ["Charges from +1 to −3 were calculated, in a supercell of 48 atoms whose images lie 10.6 Å apart. There, at one mean-value k-point, away from Γ, VASP relaxed 26 defect structures with PBEsol, and then, with r²SCAN, the best at each charge that the defect held. A relaxation stops, often at its first step in the second functional, once it is predicted to gain under 4 meV more in the first or 8 meV in the second, and that gain is counted. One that runs out of steps may have up to 50 meV left. The size correction (after Kumagai and Oba) uses a static permittivity of 10.1 to 15.4 by axis.", "Only the nearest neighbours are listed, so longer bonds may be left out.", "The remaining notes are on the crystal's structure and ground state.", "Nd is calculated as trivalent, with its 4f electrons held in the core, so their moment and levels are left out. Its PAW file is pslibrary's, regenerated with an added f projector that was set by agreement with VASP.", "The gap in r²SCAN is usually too narrow, but the 4f levels that are left out, above all Pr's and Tb's, can really lie inside a wide gap, and make the real one narrower still."], "caution": "Some of these results are doubtful; see the notes after them.", "structure": {"origin_choice": 2, "cell": {"a": 4.051, "c": 6.805}, "sites": [["Nd", "2c", 0.25, 0.25, 0.1739], ["O", "2a", 0.75, 0.25, 0], ["Cl", "2c", 0.25, 0.25, 0.6284]], "relaxed_in": "r²SCAN", "starting_structure": "a measured one from the Crystallography Open Database"}, "values": {"host_band_gap_eV": 6.07, "stable_charges": [1, 0, -1, -2], "transition_levels": [{"charges": "+1/0", "above_valence_band_eV": 1.57, "below_conduction_band_eV": 4.5}, {"charges": "0/-1", "above_valence_band_eV": 2.46, "below_conduction_band_eV": 3.6}, {"charges": "-1/-2", "above_valence_band_eV": 6.03, "below_conduction_band_eV": 0.03}]}, "ground_state": {"method": "r²SCAN", "program": "our DFT code", "energy_above_hull_meV_per_atom": 0, "magnetic_order_without_4f_moments": "none"}, "notes_on_the_results": {"notes": ["VASP then ran HSE06 on five of the defect's structures and on the perfect cell, with the atoms held. Those are the states that were stable in r²SCAN or might become so, with any other spin that lay lowest in PBEsol but that neither of the two could hold, and the hybrid hasn't tested any other charge. The valence-band top is the perfect cell's highest level, moved by r²SCAN's step from its k-point to the true top, and the gap of 6.1 eV is HSE06's by our DFT code. The 4f electrons of Nd are held in the core, so any band edge, level or trapping that they would bring is left out.", "As the Fermi level rises through the gap, the defect's charge goes from +1 to 0, then −1, then −2. (+1/0) lies 1.57 eV above the valence-band top and 4.50 eV below the conduction-band bottom. (0/−1) lies 2.46 eV above the valence-band top and 3.60 eV below the conduction-band bottom. (−1/−2) lies 6.03 eV above the valence-band top and 0.03 eV below the conduction-band bottom.", "Counting from the valence-band top, the study from r²SCAN's energies, in the same gap, has (+1/0) at 2.04 eV; (0/−1) at 3.12 eV; (−1/−2) at 5.88 eV.", "At a charge of −1, with four unpaired electrons and 94% of the atoms' spin on one Fe, it has 4 O at 2.03 Å, where Nd had 4 O at 2.35 Å and 5 Cl at 3.09 to 3.16 Å (of which 5 Cl are now 3.67 to 4.02 Å away), and lies 0.8 Å off the site. At a charge of −2, with three unpaired electrons and 95% of the atoms' spin on one Fe, it has 4 O at 2.13 Å and 1 Cl at 2.70 Å, where Nd had 4 O at 2.35 Å and 5 Cl at 3.09 to 3.16 Å (of which 5 Cl are now 3.80 to 4.23 Å away), and lies 1.1 Å off the site. At a charge of 0, with three unpaired electrons and 98% of the atoms' spin on one Fe, it has 4 O at 1.87 Å, where Nd had 4 O at 2.35 Å and 5 Cl at 3.09 to 3.16 Å (of which 5 Cl are now 3.79 to 4.23 Å away), and lies 1.0 Å off the site. At a charge of +1, with four unpaired electrons and 90% of the atoms' spin on one Fe, it has 4 O at 1.84 Å and 1 Cl at 2.54 Å, where Nd had 4 O at 2.35 Å and 5 Cl at 3.09 to 3.16 Å (of which 5 Cl are now 3.88 to 4.41 Å away), and lies 1.2 Å off the site.", "Where Fe has a partly filled d or f shell, its levels are less sure, since its structures and spins come from semilocal functionals, and a hybrid too can misplace such a shell. That near the conduction-band bottom, and at so high a charge, (−1/−2) may not lie in the gap at all, given the error of the correction for the cell's size.", "In r²SCAN another spin lay about as low at a charge of 0. The hybrid may not have been run with that spin, so such a charge may be more stable than it seems here.", "HSE06 often makes so wide a gap too narrow, by a few tenths of an eV or, in the widest, by over 2 eV, so levels may lie further from one edge or both than is given, and one just inside the true gap may be missed."]}, "run_times": {"this_property": ["Our DFT code, r²SCAN single point (6 atoms, 96 k-points): 6 s on 4 vCPUs (AMD EPYC).", "Our DFT code, HSE06 single point with band energies (6 atoms, 75 k-points, bands at 5 k-points): 35 s on 16 vCPUs (AMD EPYC).", "Our DFT code, r²SCAN single point with band energies (6 atoms, 245 k-points, bands at 4 k-points): 8 s on 4 vCPUs (AMD EPYC).", "Our DFT code, r²SCAN DFPT Γ-point phonons, permittivity and Born charges with their ground state (6 atoms, 96 k-points, 384-point k-mesh for the field's response in a reduced basis, 864-point k-mesh for the sum of the electric susceptibility): 1.7 min on 4 vCPUs (Intel Xeon 6975P-C).", "pydefect, finite-size charge corrections, 29 runs: 2 to 3 s each on 4 vCPUs, summing to 60 s.", "Its runs, timed or not, include those on the perfect crystal, and the semilocal search for the defect's structures."]}}